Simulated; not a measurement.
{"formula": "Bi2O(PO4)", "space_group": "C2/c", "property": "band gap", "method": {"name": "HSE06, without phonons or spin–orbit coupling, but for the values that name the coupling", "program": "dft", "known_error": "In our tests on 56 compounds of Tl, Pb or Bi, HSE06 without spin–orbit coupling missed the measured gap by 0.5 eV on average, and was usually too wide."}, "notes": ["HSE06's band edges were sought on its k-mesh, at points where the ground state's bands lie at or near their edges, and where its own levels pointed to a narrower gap. So a place that symmetry doesn't fix is usually taken from those bands, and is only rough.", "The change that spin–orbit coupling makes to the gap is from HSE06 made self-consistent with it.", "In our tests on 16 gaps under 4 eV, HSE06 with the coupling was 0.2 eV narrower than measured on average, and it can be 1 eV narrower in an ionic crystal.", "Coordinates of k are in the reciprocal axes of the conventional cell."], "values": {"band_gap_eV": 2.39, "gap_type": "direct", "valence_top_at": "near k = (0, 0.64, 0)", "conduction_bottom_at": "near k = (0, 0.64, 0)", "least_direct_gap_eV": 2.39, "band_gap_with_spin_orbit_eV": 2.13, "gap_type_with_spin_orbit": "indirect, but nearly direct", "least_direct_gap_with_spin_orbit_eV": 2.16}, "structure": {"cell": {"a": 12.427, "b": 7.152, "c": 13.335, "beta": 115.28}, "sites": [["Bi", "8f", 0.0637, 0.1996, 0.4799], ["Bi", "8f", 0.1363, 0.2012, 0.8351], ["P", "8f", 0.1688, 0.3095, 0.2866], ["O", "8f", 0.0602, 0.0946, 0.9569], ["O", "8f", 0.1019, 0.3069, 0.16], ["O", "8f", 0.1414, 0.1323, 0.3393], ["O", "8f", 0.1372, 0.4731, 0.3429], ["O", "8f", 0.1959, 0.1851, 0.685]], "relaxed_in": "r²SCAN", "starting_structure": "a calculated one from the Alexandria database"}, "ground_state": {"method": "r²SCAN", "program": "dft", "energy_above_hull_meV_per_atom": 74, "band_gap_eV": 1.93, "band_gap_with_spin_orbit_eV": 1.7, "magnetic_order": "none"}, "run_times": {"this_property": ["HSE06 single point with band energies (32 atoms, 24 k-points, bands at 6 k-points): 46 s on 32 vCPUs (AMD EPYC).", "HSE06 single point with band energies (32 atoms, 9 k-points, bands at 3 k-points): 28 s on 16 vCPUs (AMD EPYC).", "HSE06+SOC single point with band energies (32 atoms, 9 k-points, bands at 3 k-points): 2.2 min on 32 vCPUs (AMD EPYC).", "Together these used 1.7 vCPU-hours."]}}